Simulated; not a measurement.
{"formula": "Ti5MnSb2", "space_group": "I4/mcm", "property": "magnetic moments under pressure", "method": {"name": "r²SCAN, from cells of slightly less and more volume with the shape and atoms relaxed, at 0 K", "program": "dft", "known_error": "In our tests of r²SCAN on three strongly magnetic metals, the net moment's fall with pressure was within 12% of the measured one in two of them, but three times too small in YFe₂, and in 29 crystals whose d ln m/d ln V was 1 or more, another meta-GGA found no magnetic order in half, and typically differed by a factor of two in the rest."}, "notes": ["The values leave out spin–orbit coupling.", "The remaining notes are on the crystal's structure and ground state.", "r²SCAN can give a metal moments that are too large, or that the real one lacks, and can choose the wrong order."], "structure": {"cell": {"a": 10.463, "c": 5.168}, "sites": [["Ti", "4b", 0, 0.5, 0.25], ["Ti", "16k", 0.0724, 0.2061, 0], ["Mn", "4a", 0, 0, 0.25], ["Sb", "8h", 0.1632, 0.6632, 0]], "relaxed_in": "r²SCAN", "starting_structure": "a calculated one from the Materials Project"}, "values": {"log_moment_slope_with_log_volume": 2.9, "hydrostatic_bulk_modulus_GPa": 112}, "ground_state": {"method": "r²SCAN", "program": "dft", "energy_above_hull_meV_per_atom": 4, "magnetic_order": "ferromagnetic"}, "notes_on_the_results": {"notes": ["With 2% less and more volume (steps of 0.02 in ln V), and the shape and atoms relaxed, in the same magnetic order, the pressure changes by +2.36 and −2.14 GPa, which is a bulk modulus of 112 GPa. Each 1% of volume changes a by 0.31% and c by 0.39%.", "The integral of the spin density's size, which is 0.67 μB per atom, changes by −5.55% when squeezed and by +6.06% when stretched, so d ln m/d ln V is 2.90. The net moment changes by +0.039 and −0.067 μB per formula unit."]}, "run_times": {"this_property": ["r²SCAN relaxation in a fixed cell, 5 runs (16 atoms, 320 k-points, spin-polarised): from 42 s (1 step) to 67 s (3 steps) on 16 vCPUs (Intel Xeon), summing to 4.4 min."]}}